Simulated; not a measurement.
{"formula": "PbTi2O6", "space_group": "C2/m", "property": "Raman spectrum", "method": {"name": "harmonic modes at Γ, from force constants, Born charges and Raman tensors by perturbation theory in r²SCAN, with Placzek's formula for a powder's areas at 532 nm and 300 K, off resonance", "program": "The DFT code, with our own scripts for the modes, their symmetries and their areas", "known_error": "In our tests on 40 insulators, half of 110 measured Raman lines were met within 1.4%, and nine in ten within 7%; the line of largest area was the one that is measured strongest in 8 of 10 crystals (whose spectra we took from memory), and no efficiency was set against a measured one."}, "notes": ["Strongest means of largest area. Widths aren't calculated, and a narrow line may stand taller.", "Only a few kinds of bond are examined in naming a mode's motion, so it may also stretch others.", "The vibrations are calculated without spin–orbit coupling, which can shift them with such heavy atoms.", "The remaining notes are on the crystal's structure and ground state.", "The gap in r²SCAN is typically 20 to 30% too narrow, by our tests."], "caution": "Some of these results are doubtful; see the notes after them.", "structure": {"cell": {"a": 9.827, "b": 3.657, "c": 6.711, "beta": 115.84}, "sites": [["Pb", "2a", 0, 0, 0], ["Ti", "4i", 0.177, 0, 0.6155], ["O", "4i", 0.0156, 0, 0.6932], ["O", "4i", 0.2899, 0, 0.4145], ["O", "4i", 0.3484, 0, 0.8946]], "relaxed_in": "r²SCAN", "starting_structure": "a calculated one, made by putting other elements into a structure from the Materials Project or the Crystallography Open Database and relaxing it with the learned potential PET-OMat"}, "values": {"lines_allowed_by_symmetry": 12, "strongest_line_cm-1": 722, "strongest_line_percent_of_area": 20, "strongest_line_efficiency_1e-9_per_cm_per_sr": 2000, "total_efficiency_1e-9_per_cm_per_sr": 9800, "lines": [{"frequency_cm-1": 192, "symmetry": "Bg", "area_percent_of_strongest": 29, "kinetic_energy_and_motion": "Ti 93%"}, {"frequency_cm-1": 202, "symmetry": "Ag", "area_percent_of_strongest": 10, "kinetic_energy_and_motion": "O 59%, Ti 41%"}, {"frequency_cm-1": 224, "symmetry": "Ag", "area_percent_of_strongest": 42, "kinetic_energy_and_motion": "O 74%, Ti 26%"}, {"frequency_cm-1": 226, "symmetry": "Bg", "area_percent_of_strongest": 8, "kinetic_energy_and_motion": "O 99%"}, {"frequency_cm-1": 293, "symmetry": "Ag", "area_percent_of_strongest": 92, "kinetic_energy_and_motion": "O 63%, Ti 37%"}, {"frequency_cm-1": 324, "symmetry": "Bg", "area_percent_of_strongest": 24, "kinetic_energy_and_motion": "O 97%"}, {"frequency_cm-1": 340, "symmetry": "Ag", "area_percent_of_strongest": 85, "kinetic_energy_and_motion": "Ti 59%, O 41%"}, {"frequency_cm-1": 463, "symmetry": "Ag", "area_percent_of_strongest": 57, "kinetic_energy_and_motion": "O 88%; stretches Ti–O"}, {"frequency_cm-1": 492, "symmetry": "Ag", "area_percent_of_strongest": 9, "kinetic_energy_and_motion": "O 88%"}, {"frequency_cm-1": 564, "symmetry": "Ag", "area_percent_of_strongest": 15, "kinetic_energy_and_motion": "O 93%; stretches Ti–O"}, {"frequency_cm-1": 679, "symmetry": "Bg", "area_percent_of_strongest": 25, "kinetic_energy_and_motion": "O 98%; stretches Ti–O"}, {"frequency_cm-1": 722, "symmetry": "Ag", "area_percent_of_strongest": 100, "kinetic_energy_and_motion": "O 94%; stretches Ti–O"}], "optical_modes_by_where_symmetry_allows_them": {"Raman": "8Ag + 4Bg", "infrared": "4Au + 8Bu"}, "mean_electronic_permittivity": 6.5}, "ground_state": {"method": "r²SCAN", "program": "dft", "energy_above_hull_meV_per_atom": 17, "magnetic_order": "none"}, "notes_on_the_results": {"notes": ["The line at 293 cm⁻¹ is 92% as strong as the strongest, so a small error could make them change places.", "In the vibration at 722 cm⁻¹, with the largest move of an atom taken as 0.1 Å, the first-order changes of length include −0.02 to +0.10 Å for Ti–O (1.87 to 2.11 Å long, and changing most at 1.87) and −0.10 to −0.04 Å for Pb–O (2.13 to 2.27 Å long, and changing most at 2.13).", "For the three strongest lines, the sites with at least 15% of the kinetic energy are: O1 (56%) and O3 (38%) in the Ag line at 722 cm⁻¹; O3 (43%), Ti (37%) and O1 (20%) in the Ag line at 293 cm⁻¹; Ti (59%), O3 (19%) and O2 (16%) in the Ag line at 340 cm⁻¹. An element's sites are numbered in the structure's order.", "With a least direct gap of only 1.58 eV in r²SCAN, the Raman strengths are rough, and in our test a gap of 1.2 eV gave ZnO the wrong strongest line. They grow fast as a gap narrows, so any error in the gap shows in them, and a laser of 2.33 eV that is near the real gap, or above it, gives other strengths, by resonance.", "A separate calculation of its harmonic spectrum, by frozen waves, found no imaginary mode at its own wavevectors."]}, "run_times": {"this_property": ["r²SCAN DFPT Γ-point phonons, permittivity and Born charges with their ground state (9 atoms, 144 k-points, further k-points of its own for the field's response): 31 s on 16 vCPUs (AMD EPYC).", "r²SCAN DFPT Raman tensors and χ⁽²⁾ with their ground state (9 atoms, 196 k-points, 726-point k-mesh for the density and further k-points of its own for the field's response): 2.0 min on 16 vCPUs (Intel Xeon).", "Together these used 41 vCPU-minutes."]}}